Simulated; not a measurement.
{"formula": "RbCrSn2Cl8", "space_group": "P-1", "property": "effective masses", "method": {"name": "r²SCAN+U+rVV10 without spin–orbit coupling or phonons, as the bare bands' conductivity masses, averaged over each edge's carriers at 300 K", "program": "The DFT code and BoltzTraP2 26.3.1"}, "notes": ["A carrier's mass is the harmonic mean over directions.", "The distance to the next band is the least at one k-point, among the states within 0.1 eV of the edge.", "The moments are held in their order, which a real crystal may have lost at 300 K. Another order, even of nearly the same energy, can halve or double a heavy mass.", "Values are capped at 50 mₑ. A heavier mass is only rough, and the interpolation's noise can make it far too light.", "These masses can depend strongly on the U, and with the same U two codes differed by a quarter in one of our tests. Real carriers in such a crystal may hop as small polarons, which are left out.", "The remaining notes are on the crystal's structure and ground state.", "In our tests on five chlorides and bromides, the gap in r²SCAN with a U was up to 1.5 eV too narrow.", "r²SCAN+U+rVV10 can choose the wrong magnetic order, or give one to a crystal that really has none."], "caution": "Some of these results are doubtful; see the notes after them.", "values": {"electron_mass_mₑ": 10, "electron_masses_by_direction_mₑ": {"along c": 3.5, "at 4° from a": "over 50", "at 4° from the normal to the ac plane": "over 50"}, "electron_density_of_states_mass_mₑ": 10, "effective_density_of_conduction_states_at_300_K_per_cm3": 8.1e+20, "distance_to_the_next_conduction_band_of_its_spin_eV": 0.1, "hole_mass_mₑ": 2.6, "hole_masses_by_direction_mₑ": {"at 6° from c": 1.4, "at 4° from a": 2.2, "normal to the ac plane": "over 50"}, "hole_density_of_states_mass_mₑ": 4.4, "effective_density_of_valence_states_at_300_K_per_cm3": 2.3e+20, "distance_to_the_next_valence_band_of_its_spin_eV": 0.09}, "structure": {"cell": {"a": 6.726, "b": 6.428, "c": 8.126, "alpha": 71.44, "beta": 88.44, "gamma": 88.95}, "sites": [["Rb", "1a", 0, 0, 0], ["Cr", "1g", 0, 0.5, 0.5], ["Sn", "2i", 0.4565, 0.4677, 0.2658], ["Cl", "2i", 0.0522, 0.3969, 0.2442], ["Cl", "2i", 0.2415, 0.7724, 0.3865], ["Cl", "2i", 0.2469, 0.2482, 0.6406], ["Cl", "2i", 0.4456, 0.7681, 0.9706]], "relaxed_in": "r²SCAN+U+rVV10 (U = 1 eV on Cr)", "starting_structure": "a calculated one from the Alexandria database"}, "ground_state": {"method": "r²SCAN+U+rVV10", "program": "dft", "energy_above_hull_meV_per_atom": 23, "magnetic_order": "antiferromagnetic"}, "notes_on_the_results": {"notes": ["Electrons: 3.50 mₑ along c, 210 at 4° from a and 760 at 4° from the normal to the ac plane, with a harmonic mean of 10.3. Their density-of-states mass, with all bands and valleys, is 10.1 mₑ. At the edge's own wavevector, the next band of its spin lies 0.17 eV higher. Among the states within 0.1 eV of the edge, that vertical distance falls to about 0.10 eV.", "Holes: 1.43 mₑ at 6° from c, 2.24 at 4° from a and 87 normal to the ac plane, with a harmonic mean of 2.59. Their density-of-states mass, with all bands and valleys, is 4.36 mₑ. At the edge's own wavevector, the next band of its spin lies 0.23 eV lower. Among the states within 0.1 eV of the edge, that vertical distance falls to about 0.09 eV.", "The magnetic cell is twice as large as the crystal's primitive cell. That folds the bands, so the next band can be the same one, brought from another wavevector."], "on_the_method": {"known_error": "We have no test on magnets or on bands as narrow as its electrons', whose masses depend strongly on the functional and the U, and whose real carriers often hop as small polarons."}}, "run_times": {"this_property": ["r²SCAN+U+rVV10 single point with band energies, 6 runs (24 atoms, 72 k-points, spin-polarised): from 47 s (bands at 152 k-points) to 4.1 min (bands at 295 k-points) on 16 vCPUs, summing to 11 min.", "BoltzTraP2, band interpolation and Boltzmann transport (24 atoms, 12 bands, 457 irreducible k-points): 5 s on 4 vCPUs (AMD EPYC).", "Together these used 2.9 vCPU-hours."]}}